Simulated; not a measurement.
{"series": "Core levels after adsorption of trimethylsilyl compounds, Me3SiX, on bare anatase TiO₂(101)", "what_changes": "the group X", "about": "These values are gathered from the members' own records, and the series may have further members that aren't given here. A pair of members is compared in the methods that have both. The methods disagree on it if two put it in opposite orders, each by more than any stated margin, and it's otherwise too close to tell if one is within that margin. Signs are counted likewise. A percentage is null where the mean size is within the margin. Agreement between methods doesn't show that they're right.", "quantities": [{"quantity": "Si 2p3/2 binding energy from the clean face's vacuum level, in eV", "methods_and_checks": ["Plane-wave PAW DFT in VASP 6.6.1, as the difference of total energies with and without a core hole, corrected on a surface for the hole's periodic images. Each functional takes the same structure, which r²SCAN+rVV10 in our DFT code relaxed, mostly from a learned potential's proposal. Each element's binding energies are tied to one measured line, so the functionals' agreement on their size shows little, and it's their changes between members that test them. The runs have a frozen core, and on our test molecules r²SCAN's 2p shifts of Al, Si, P and S were on average 6 to 7% larger than all-electron PySCF's, by up to 0.6 eV, and some metals' were off by as large a share or more. A small shift whose initial- and final-state parts nearly cancel can be off by a larger one. A member with unlike atoms of an element gives the sort that its note names. Unless the quantity names an element, that atom can be of another element from one member to the next, as the one that binds comes first. Outside metals each face has its own zero, its vacuum level, so a change of binding energy between faces includes that of their potentials, and spectra wouldn't show it as it stands. Members can differ in their site and coverage, and their own records have the known errors."], "members": [{"member": "SiHMe3", "note": "2p3/2 of Si in SiHMe3, bonded to H and 3 C; its sort is unchecked against measurements", "r²SCAN": 105.84, "HSE06": 105.92, "PBEsol": 105.78}, {"member": "SiMe3Cl", "note": "2p3/2 of Si in SiMe3Cl, bonded to 3 C and Cl; its sort is unchecked against measurements", "r²SCAN": 106.8, "HSE06": 106.88, "PBEsol": 106.71}, {"member": "SiMe3(OMe)", "note": "2p3/2 of Si in SiMe3(OMe), bonded to O and 3 C; its sort is unchecked against measurements", "r²SCAN": 106.72, "HSE06": 106.8, "PBEsol": 106.63}, {"member": "SiMe3(NMe2)", "note": "2p3/2 of Si in SiMe3(NMe2), bonded to N and 3 C; its sort is unchecked against measurements", "r²SCAN": 106.14, "HSE06": 106.2, "PBEsol": 106.08}], "agreement": {"margin": 0.1, "all methods": {"on_each_member's_sign": {"agree": 4, "disagree": 0}, "on_each_pair's_order": {"agree": 5, "disagree": 0, "too_close_to_tell": 1}}, "HSE06 against r²SCAN": {"on_each_member's_sign": {"agree": 4, "disagree": 0}, "on_each_pair's_order": {"agree": 5, "disagree": 0, "too_close_to_tell": 1}, "mean_difference": 0.075, "mean_absolute_difference_as_percent_of_the_mean_size": 0.1, "mean_absolute_difference_in_changes_between_members_as_percent_of_their_mean_size": 1.7}, "PBEsol against r²SCAN": {"on_each_member's_sign": {"agree": 4, "disagree": 0}, "on_each_pair's_order": {"agree": 5, "disagree": 0, "too_close_to_tell": 1}, "mean_difference": -0.075, "mean_absolute_difference_as_percent_of_the_mean_size": 0.1, "mean_absolute_difference_in_changes_between_members_as_percent_of_their_mean_size": 3.5}}}, {"quantity": "shift of the named atom's line from the free molecule's, in eV", "methods_and_checks": ["Plane-wave PAW DFT in VASP 6.6.1, as the difference of total energies with and without a core hole, corrected on a surface for the hole's periodic images. Each functional takes the same structure, which r²SCAN+rVV10 in our DFT code relaxed, mostly from a learned potential's proposal. Each element's binding energies are tied to one measured line, so the functionals' agreement on their size shows little, and it's their changes between members that test them. The runs have a frozen core, and on our test molecules r²SCAN's 2p shifts of Al, Si, P and S were on average 6 to 7% larger than all-electron PySCF's, by up to 0.6 eV, and some metals' were off by as large a share or more. A small shift whose initial- and final-state parts nearly cancel can be off by a larger one. A member with unlike atoms of an element gives the sort that its note names. Unless the quantity names an element, that atom can be of another element from one member to the next, as the one that binds comes first. Outside metals each face has its own zero, its vacuum level, so a change of binding energy between faces includes that of their potentials, and spectra wouldn't show it as it stands. Members can differ in their site and coverage, and their own records have the known errors."], "members": [{"member": "SiHMe3", "note": "2p3/2 of Si in SiHMe3, bonded to H and 3 C; counted from free SiHMe3's Si bonded to H and 3 C; its sort is unchecked against measurements", "r²SCAN": -0.13, "PBEsol": -0.21}, {"member": "SiMe3Cl", "note": "2p3/2 of Si in SiMe3Cl, bonded to 3 C and Cl; counted from free SiMe3Cl's Si bonded to 3 C and Cl; its sort is unchecked against measurements", "r²SCAN": -0.11, "HSE06": -0.07, "PBEsol": -0.19}, {"member": "SiMe3(OMe)", "note": "2p3/2 of Si in SiMe3(OMe), bonded to O and 3 C; counted from free SiMe3(OMe)'s Si bonded to O and 3 C; its sort is unchecked against measurements", "r²SCAN": 0.41, "HSE06": 0.45, "PBEsol": 0.33}, {"member": "SiMe3(NMe2)", "note": "2p3/2 of Si in SiMe3(NMe2), bonded to N and 3 C; counted from free SiMe3(NMe2)'s Si bonded to N and 3 C; its sort is unchecked against measurements", "r²SCAN": 0.28, "HSE06": 0.32, "PBEsol": 0.22}]}, {"quantity": "C 1s binding energy from the clean face's vacuum level, in eV", "methods_and_checks": ["Plane-wave PAW DFT in VASP 6.6.1, as the difference of total energies with and without a core hole, corrected on a surface for the hole's periodic images. Each functional takes the same structure, which r²SCAN+rVV10 in our DFT code relaxed, mostly from a learned potential's proposal. Each element's binding energies are tied to one measured line, so the functionals' agreement on their size shows little, and it's their changes between members that test them. The runs have a frozen core, and on our test molecules r²SCAN's 2p shifts of Al, Si, P and S were on average 6 to 7% larger than all-electron PySCF's, by up to 0.6 eV, and some metals' were off by as large a share or more. A small shift whose initial- and final-state parts nearly cancel can be off by a larger one. A member with unlike atoms of an element gives the sort that its note names. Unless the quantity names an element, that atom can be of another element from one member to the next, as the one that binds comes first. Outside metals each face has its own zero, its vacuum level, so a change of binding energy between faces includes that of their potentials, and spectra wouldn't show it as it stands. Members can differ in their site and coverage, and their own records have the known errors."], "members": [{"member": "SiHMe3", "note": "1s of C in SiHMe3, bonded to 3 H and Si; its sort is unchecked against measurements", "r²SCAN": 289.66, "HSE06": 289.73, "PBEsol": 289.67}, {"member": "SiMe3Cl", "note": "1s of C in SiMe3Cl, bonded to 3 H and Si; its sort is unchecked against measurements", "r²SCAN": 290.08, "HSE06": 290.15, "PBEsol": 290.07}, {"member": "SiMe3(OMe)", "note": "1s of C in SiMe3(OMe), bonded to 3 H and Si; its sort is unchecked against measurements", "r²SCAN": 290.03, "HSE06": 290.1, "PBEsol": 290.03}, {"member": "SiMe3(NMe2)", "note": "1s of C in SiMe3(NMe2), bonded to 3 H and N; its sort is unchecked against measurements", "r²SCAN": 290.57, "HSE06": 290.62, "PBEsol": 290.5}], "agreement": {"margin": 0.1, "all methods": {"on_each_member's_sign": {"agree": 4, "disagree": 0}, "on_each_pair's_order": {"agree": 5, "disagree": 0, "too_close_to_tell": 1}}, "HSE06 against r²SCAN": {"on_each_member's_sign": {"agree": 4, "disagree": 0}, "on_each_pair's_order": {"agree": 5, "disagree": 0, "too_close_to_tell": 1}, "mean_difference": 0.065, "mean_absolute_difference_as_percent_of_the_mean_size": 0.0, "mean_absolute_difference_in_changes_between_members_as_percent_of_their_mean_size": 2.2}, "PBEsol against r²SCAN": {"on_each_member's_sign": {"agree": 4, "disagree": 0}, "on_each_pair's_order": {"agree": 5, "disagree": 0, "too_close_to_tell": 1}, "mean_difference": -0.0175, "mean_absolute_difference_as_percent_of_the_mean_size": 0.0, "mean_absolute_difference_in_changes_between_members_as_percent_of_their_mean_size": 9.0}}}, {"quantity": "shift from the substrate's own line, of a surface atom that the species has changed, in eV", "methods_and_checks": ["Plane-wave PAW DFT in VASP 6.6.1, as the difference of total energies with and without a core hole, corrected on a surface for the hole's periodic images. Each functional takes the same structure, which r²SCAN+rVV10 in our DFT code relaxed, mostly from a learned potential's proposal. Each element's binding energies are tied to one measured line, so the functionals' agreement on their size shows little, and it's their changes between members that test them. The runs have a frozen core, and on our test molecules r²SCAN's 2p shifts of Al, Si, P and S were on average 6 to 7% larger than all-electron PySCF's, by up to 0.6 eV, and some metals' were off by as large a share or more. A small shift whose initial- and final-state parts nearly cancel can be off by a larger one. A member with unlike atoms of an element gives the sort that its note names. Unless the quantity names an element, that atom can be of another element from one member to the next, as the one that binds comes first. Outside metals each face has its own zero, its vacuum level, so a change of binding energy between faces includes that of their potentials, and spectra wouldn't show it as it stands. Members can differ in their site and coverage, and their own records have the known errors."], "members": [{"member": "SiHMe3", "note": "2p3/2 of surface Ti bonded to 5 O and H; its sort is unchecked against measurements", "r²SCAN": -0.12, "HSE06": -0.17, "PBEsol": -0.12}, {"member": "SiMe3Cl", "note": "2p3/2 of surface Ti bonded to 5 O, and to Cl of the species; its sort is unchecked against measurements", "HSE06": -0.11}, {"member": "SiMe3(OMe)", "note": "2p3/2 of surface Ti bonded to 5 O, and to O of the species; its own record has a doubt; its sort is unchecked against measurements. Its energy was slow to settle, probably as electrons drifted into a level that the hole pulls down, so every functional's value may include some or all of that transfer.", "PBEsol": 0.02}, {"member": "SiMe3(NMe2)", "note": "2p3/2 of surface Ti bonded to 5 O, and to N of the species; its own record has a doubt; its sort is unchecked against measurements. Its energy was slow to settle, probably as electrons drifted into a level that the hole pulls down, so every functional's value may include some or all of that transfer.", "HSE06": -0.09, "PBEsol": -0.05}]}]}